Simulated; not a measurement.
{"formula": "Ca2YPaO6", "space_group": "R3", "property": "orbital make-up of the electronic states", "method": {"name": "r²SCAN, with Löwdin's projections of the states", "program": "our DFT code", "known_error": "In our tests on 61 crystals, our DFT code and VASP agreed within 0.05 eV on a centre and 1 point on a share nine times in ten, but another choice of orbitals often changes a share by 10 to 60% of itself, and typically moves a centre by 0.1 eV, or by 0.3 for an early metal's d and 0.7 for a metal's p."}, "notes": ["Our DFT code projects the states on free atoms' orbitals, made orthogonal by Löwdin's method, and our own script averages over energy, so counts and shares are approximate.", "A shell's centre is the mean energy of the middle 80% of its filled states, over all its element's atoms, and its marks are the means around their 10% and 90% points. Its count includes its share of the bonds, so a formally empty shell has one too.", "What a shell has below the lowest energy that is counted, as in the 2s bands of N, O and F, is left out, so its count can be short.", "Energies are from the valence-band top, and states are counted down to −12 eV. A shell may have gaps between its marks, so its centre is a mean and needn't be a level. Weight in a distant band can pull a mark far out, and the centre too.", "In reality the 5f states of Pa are much changed by spin–orbit coupling and by correlation, which are left out, so their figures are only a rough guide.", "The shares of the highest filled and the lowest empty state are means over any states that are degenerate with them. Those within 0.3 eV can differ, since a flatter band nearby can outweigh that state.", "The rest of the states lies in shells that aren't named, such as most elements' outer s, or in no orbital, as between the atoms. Most metals' empty p shells aren't projected on, so their neighbours' counts and shares take in part of that weight.", "The empty d shell of Ca is projected on for the shares, and not for the counts.", "The d shells of Ca, Y and Pa are wide enough to take in part of the neighbours' states, so their weight in the filled states can be too high.", "The remaining notes are on the crystal's structure and ground state.", "Few compounds of Pa have been made, so a missing competing phase is likelier than usual.", "Where empty 5f levels set the gap, that in r²SCAN can be far narrower than a hybrid functional's, and we haven't tested it against measurement.", "With spin–orbit coupling a gap in r²SCAN is usually too narrow, so it needn't be nearer the real one than the gap without."], "values": {"filled_shells": {"Y 4d": {"electrons_per_atom": 1.2, "centre_eV": -2.07, "lower_mark_eV": -3.0, "upper_mark_eV": -0.8}, "Pa 6d": {"electrons_per_atom": 1.7, "centre_eV": -2.6, "lower_mark_eV": -3.1, "upper_mark_eV": -1.6}, "Pa 5f": {"electrons_per_atom": 1.5, "centre_eV": -1.32, "lower_mark_eV": -2.2, "upper_mark_eV": -0.4}, "O 2p": {"electrons_per_atom": 4.9, "centre_eV": -1.5, "lower_mark_eV": -2.8, "upper_mark_eV": -0.4}}, "shares_within_0.3_eV_of_the_valence_band_top_percent": {"O 2p": 86, "Pa 5f": 5, "Ca 3d": 2, "Y 4d": 1, "the rest": 7}, "shares_within_0.3_eV_of_the_conduction_band_bottom_percent": {"Pa 5f": 96, "Ca 3d": 2, "Y 4d": 1, "Pa 6d": 1}, "shares_of_the_highest_filled_state_percent": {"O 2p": 85, "Pa 5f": 6, "Ca 3d": 1, "the rest": 8}, "shares_of_the_lowest_empty_state_percent": {"Pa 5f": 95, "Ca 3d": 3, "Y 4d": 1, "O 2p": 1, "the rest": 1}}, "structure": {"cell": {"a": 5.847, "c": 15.055}, "sites": [["Ca", "3a", 0, 0, 0], ["Ca", "3a", 0, 0, 0.4972], ["Y", "3a", 0, 0, 0.2181], ["Pa", "3a", 0, 0, 0.7146], ["O", "9b", 0.0549, 0.3524, 0.7825], ["O", "9b", 0.0607, 0.6932, 0.2861]], "relaxed_in": "r²SCAN", "starting_structure": "a calculated one from the Alexandria database"}, "ground_state": {"method": "r²SCAN", "program": "our DFT code", "energy_above_hull_meV_per_atom": 48, "magnetic_order": "none"}, "run_times": {"this_property": ["Our DFT code, r²SCAN single point with density of states, 2 runs (10 atoms, 6×6×6 k-mesh, 12×12×12 k-mesh for the density of states): 17 to 47 s each on 16 vCPUs.", "Of these, the runs added for the analysis of the shells (methods run: r²SCAN) used 4.5 vCPU-minutes.", "Of these, the runs added for the analysis of the band edges (methods run: r²SCAN) used 13 vCPU-minutes.", "A calculation may also rest on runs that weren't added for it."]}}